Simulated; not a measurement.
{"formula": "Zr6C5", "space_group": "P3_112", "property": "Bader charges", "method": {"name": "r²SCAN, with Bader's analysis of the density", "program": "our DFT code", "known_error": "In our tests on over 100 crystals, our DFT code's and VASP's mean charges of an element differed by 0.01 e in the median, and by about 0.3 e at most, in perchlorates, where our DFT code's match a calculation with all the electrons."}, "notes": ["Sites are numbered by element in the order of the structure's list, and are given only where an element's atoms differ by 0.05 e or more.", "A Bader charge is not an oxidation state: in a salt it's usually smaller, and in an alloy it also counts how the atoms share the space.", "Our own script averages the atoms' charges, and gives any maximum of the density on a bond between two like atoms of a non-metal or metalloid to those atoms.", "Electrons between the atoms, as in an electride, count as an atom's unless the density has a maximum there."], "values": {"mean_charges_e": {"Zr": 1.76, "C": -2.11}, "charges_of_unlike_sites_e": {"Zr1": 1.72, "Zr2": 1.76, "Zr3": 1.81}, "mean_basin_volumes_Å3": {"Zr": 13.7, "C": 15.1}}, "structure": {"cell": {"a": 5.78, "c": 16.357}, "sites": [["Zr", "6c", 0.0944, 0.2217, 0.4154], ["Zr", "6c", 0.1269, 0.5567, 0.2514], ["Zr", "6c", 0.4293, 0.2076, 0.2542], ["C", "3a", 0.1107, 0.8893, "1/3"], ["C", "3a", 0.4422, 0.5578, "1/3"], ["C", "3a", 0.7792, 0.2208, "1/3"], ["C", "3b", 0.1116, 0.8884, "5/6"], ["C", "3b", 0.445, 0.555, "5/6"]], "relaxed_in": "r²SCAN", "starting_structure": "a calculated one from the Open Quantum Materials Database"}, "ground_state": {"method": "r²SCAN", "program": "our DFT code", "energy_above_hull_meV_per_atom": 0, "magnetic_order": "none"}, "run_times": {"this_property": ["Our DFT code, r²SCAN single point with Bader charges (33 atoms, 192 k-points): 34 s on 16 vCPUs (AMD EPYC)."]}}